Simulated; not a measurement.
{"formula": "Ba4SrZn", "space_group": "P4/mmm", "property": "Bader charges", "method": {"name": "r²SCAN, with Bader's analysis of the density", "program": "our DFT code", "known_error": "In our tests on over 100 crystals, our DFT code's and VASP's mean charges of an element differed by 0.01 e in the median, and by about 0.3 e at most, in perchlorates, where our DFT code's match a calculation with all the electrons."}, "notes": ["Sites are numbered by element in the order of the structure's list, and are given only where an element's atoms differ by 0.05 e or more.", "A Bader charge is not an oxidation state: in a salt it's usually smaller, and in an alloy it also counts how the atoms share the space.", "Our own script averages the atoms' charges, and gives any maximum of the density on a bond between two like atoms of a non-metal or metalloid to those atoms.", "The remaining notes are on the crystal's structure and ground state.", "r²SCAN can give a metal moments that are too large, or that the real one lacks, and can choose the wrong order."], "caution": "Some of these results are doubtful; see the notes after them.", "values": {"mean_charges_e": null}, "structure": {"cell": {"a": 4.217, "c": 18.087}, "sites": [["Ba", "2g", 0, 0, 0.395], ["Ba", "2h", 0.5, 0.5, 0.1896], ["Sr", "1a", 0, 0, 0], ["Zn", "1d", 0.5, 0.5, 0.5]], "relaxed_in": "r²SCAN", "starting_structure": "a calculated one from the Alexandria database"}, "ground_state": {"method": "r²SCAN", "program": "our DFT code", "energy_above_hull_meV_per_atom": 7, "magnetic_order": "antiferromagnetic"}, "notes_on_the_results": {"notes": ["A run for this analysis departs from the ground state's: the energy differs by over 25 meV per atom. So one of the two isn't converged, or they are in different states. For that reason its figures, which follow, don't count as the crystal's values.", "Bader charges, in e, as each element's mean: Ba +0.46, Sr −0.39 and Zn −1.46.", "Where an element's atoms differ, their charges by site are: Ba1 +0.76 and Ba2 +0.17.", "The atoms' regions have mean volumes, in Å³, of: Ba 51.9, Sr 68.4 and Zn 45.5.", "The remaining notes are on the crystal's structure and ground state.", "Relaxing the crystal in its magnetic order failed or led to another order, so its structure is not its own minimum."]}, "run_times": {"this_property": ["Our DFT code, r²SCAN single point with Bader charges, 2 runs (12 atoms, 144 k-points, spin-polarised): 51 to 89 s each on 16 vCPUs (AMD EPYC)."]}}